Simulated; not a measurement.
{"series": "The ions of PdCp₂₋ₙFₙ, in the gas", "what_changes": "the number of Cp ligands that F replaces, n", "about": "These values are gathered from the members' own records, and the series may have further members that aren't given here. A pair of members is compared in the methods that have both. The methods disagree on it if two put it in opposite orders, each by more than any stated margin, and it's otherwise too close to tell if one is within that margin. Signs are counted likewise. A percentage is null where the mean size is within the margin. Agreement between methods doesn't show that they're right.", "quantities": [{"quantity": "the vertical ionisation energy, in eV", "methods_and_checks": ["Single points in PySCF, in a triple-zeta basis with diffuse functions (quadruple zeta for CCSD(T)), on ωB97X-D3(BJ) structures, with a shared spin–orbit shift and, unless the value is vertical, zero-point energy. A member may never have been made. The check that follows covers only the members that are marked as within it. On 24 measured vertical ionisation energies of transition metals' compounds (d⁰ and d¹⁰ halides and oxides, metallocenes and two carbonyls), ωB97M-V is off by a mean of 0.22 eV (2.3%), which passes the limit of 5% that was set beforehand, as do its trends."], "members": [{"member": "PdCp2", "note": "The methods disagree on the spin of PdCp2: the singlet is lower in B2GP-PLYP-D3(BJ), by up to 0.18 eV. The relaxed PdCp2 is taken as the triplet in every method.", "ωB97M-V": 6.31, "PBE0-D3(BJ)": 6.14, "r²SCAN-D4": 6.02, "B2GP-PLYP-D3(BJ)": 5.84}, {"member": "PdCpF", "note": "In the reference determinant of CCSD(T), PdCpF⁺ at the neutral's structure is a mixture of spins (⟨S²⟩ is 0.92, against 0.75 for a pure doublet), which makes CCSD(T) and B2GP-PLYP-D3(BJ) less sure. The singlet of PdCpF lies too close to its triplet to be sure of its spin.", "ωB97M-V": 8.28, "PBE0-D3(BJ)": 8.19, "r²SCAN-D4": 8.02, "B2GP-PLYP-D3(BJ)": 8.41, "CCSD(T)": 8.18}, {"member": "PdF2", "note": "The singlet of PdF2 lies too close to its triplet to be sure of its spin.", "ωB97M-V": 11.85, "PBE0-D3(BJ)": 11.59, "r²SCAN-D4": 11.16, "B2GP-PLYP-D3(BJ)": 11.56, "CCSD(T)": 11.74}], "agreement": {"margin": 0.05, "all methods": {"on_each_member's_sign": {"agree": 3, "disagree": 0}, "on_each_pair's_order": {"agree": 3, "disagree": 0}}, "PBE0-D3(BJ) against ωB97M-V": {"on_each_member's_sign": {"agree": 3, "disagree": 0}, "on_each_pair's_order": {"agree": 3, "disagree": 0}, "mean_difference": -0.173, "mean_absolute_difference_as_percent_of_the_mean_size": 2.0, "mean_absolute_difference_in_changes_between_members_as_percent_of_their_mean_size": 3.1}, "r²SCAN-D4 against ωB97M-V": {"on_each_member's_sign": {"agree": 3, "disagree": 0}, "on_each_pair's_order": {"agree": 3, "disagree": 0}, "mean_difference": -0.413, "mean_absolute_difference_as_percent_of_the_mean_size": 4.7, "mean_absolute_difference_in_changes_between_members_as_percent_of_their_mean_size": 7.8}, "B2GP-PLYP-D3(BJ) against ωB97M-V": {"on_each_member's_sign": {"agree": 3, "disagree": 0}, "on_each_pair's_order": {"agree": 3, "disagree": 0}, "mean_difference": -0.21, "mean_absolute_difference_as_percent_of_the_mean_size": 3.4, "mean_absolute_difference_in_changes_between_members_as_percent_of_their_mean_size": 10.8}, "CCSD(T) against ωB97M-V": {"on_each_member's_sign": {"agree": 2, "disagree": 0}, "on_each_pair's_order": {"agree": 1, "disagree": 0}, "mean_difference": -0.105, "mean_absolute_difference_as_percent_of_the_mean_size": 1.0, "mean_absolute_difference_in_changes_between_members_as_percent_of_their_mean_size": 0.3}}}, {"quantity": "the adiabatic ionisation energy, in eV", "methods_and_checks": ["Single points in PySCF, in a triple-zeta basis with diffuse functions (quadruple zeta for CCSD(T)), on ωB97X-D3(BJ) structures, with a shared spin–orbit shift and, unless the value is vertical, zero-point energy. A member may never have been made. Each ion has the lowest form that any start reached. Other isomers weren't searched for, and may lie lower. The check that follows covers only the members that are marked as within it. On 23 measured adiabatic ionisation energies of transition metals' compounds (small oxides, carbonyls, Cp compounds and three monofluorides), ωB97M-V is off by a mean of 0.22 eV (2.9%), which passes the limit of 5% that was set beforehand, as do its trends."], "members": [{"member": "PdCp2", "note": "The methods disagree on the spin of PdCp2: the singlet is lower in B2GP-PLYP-D3(BJ), by up to 0.18 eV. The relaxed PdCp2 is taken as the triplet in every method. PdCp2⁺ keeps 1 imaginary mode, of up to 82i cm⁻¹, which pushing the atoms that way didn't remove.", "ωB97M-V": 6.03, "PBE0-D3(BJ)": 5.9, "r²SCAN-D4": 5.87, "B2GP-PLYP-D3(BJ)": 5.63}, {"member": "PdCpF", "note": "The singlet of PdCpF lies too close to its triplet to be sure of its spin.", "ωB97M-V": 7.91, "PBE0-D3(BJ)": 7.83, "r²SCAN-D4": 7.73, "B2GP-PLYP-D3(BJ)": 7.69, "CCSD(T)": 7.82}, {"member": "PdF2", "note": "The singlet of PdF2 lies too close to its triplet to be sure of its spin. The doublet of PdF2⁺ lies too close to its quartet to be sure of its spin.", "ωB97M-V": 11.64, "PBE0-D3(BJ)": 11.4, "r²SCAN-D4": 11.05, "B2GP-PLYP-D3(BJ)": 11.42, "CCSD(T)": 11.56}], "agreement": {"margin": 0.05, "all methods": {"on_each_member's_sign": {"agree": 3, "disagree": 0}, "on_each_pair's_order": {"agree": 3, "disagree": 0}}, "PBE0-D3(BJ) against ωB97M-V": {"on_each_member's_sign": {"agree": 3, "disagree": 0}, "on_each_pair's_order": {"agree": 3, "disagree": 0}, "mean_difference": -0.15, "mean_absolute_difference_as_percent_of_the_mean_size": 1.8, "mean_absolute_difference_in_changes_between_members_as_percent_of_their_mean_size": 2.9}, "r²SCAN-D4 against ωB97M-V": {"on_each_member's_sign": {"agree": 3, "disagree": 0}, "on_each_pair's_order": {"agree": 3, "disagree": 0}, "mean_difference": -0.31, "mean_absolute_difference_as_percent_of_the_mean_size": 3.6, "mean_absolute_difference_in_changes_between_members_as_percent_of_their_mean_size": 7.7}, "B2GP-PLYP-D3(BJ) against ωB97M-V": {"on_each_member's_sign": {"agree": 3, "disagree": 0}, "on_each_pair's_order": {"agree": 3, "disagree": 0}, "mean_difference": -0.28, "mean_absolute_difference_as_percent_of_the_mean_size": 3.3, "mean_absolute_difference_in_changes_between_members_as_percent_of_their_mean_size": 3.2}, "CCSD(T) against ωB97M-V": {"on_each_member's_sign": {"agree": 2, "disagree": 0}, "on_each_pair's_order": {"agree": 1, "disagree": 0}, "mean_difference": -0.085, "mean_absolute_difference_as_percent_of_the_mean_size": 0.9, "mean_absolute_difference_in_changes_between_members_as_percent_of_their_mean_size": 0.3}}}, {"quantity": "the adiabatic electron affinity, in eV", "methods_and_checks": ["Single points in PySCF, in a triple-zeta basis with diffuse functions (quadruple zeta for CCSD(T)), on ωB97X-D3(BJ) structures, with a shared spin–orbit shift and, unless the value is vertical, zero-point energy. A member may never have been made. Each ion has the lowest form that any start reached. Other isomers weren't searched for, and may lie lower. The check that follows covers only the members that are marked as within it. On 36 measured adiabatic electron affinities of transition metals' compounds (mostly oxides and carbonyls, with only two halides), ωB97M-V is off by a mean of 0.20 eV (9.8%), which passes the limit of 12% that was set beforehand, as do its trends."], "members": [{"member": "PdCp2", "note": "PdCp2⁻ has 2 stretched or broken Pd–C bonds (3.02, 3.03 Å). So this value isn't comparable with an intact ion's. The methods disagree on the spin of PdCp2: the singlet is lower in B2GP-PLYP-D3(BJ), by up to 0.18 eV. The relaxed PdCp2 is taken as the triplet in every method.", "ωB97M-V": 1.42, "PBE0-D3(BJ)": 1.38, "r²SCAN-D4": 1.36, "B2GP-PLYP-D3(BJ)": 1.37}, {"member": "PdCpF", "note": "The singlet of PdCpF lies too close to its triplet to be sure of its spin.", "ωB97M-V": 2.15, "PBE0-D3(BJ)": 2.02, "r²SCAN-D4": 1.93, "B2GP-PLYP-D3(BJ)": 2.09, "CCSD(T)": 2.1}, {"member": "PdF2", "note": "The singlet of PdF2 lies too close to its triplet to be sure of its spin.", "ωB97M-V": 3.52, "PBE0-D3(BJ)": 3.3, "r²SCAN-D4": 3.11, "B2GP-PLYP-D3(BJ)": 3.58, "CCSD(T)": 3.52}], "agreement": {"margin": 0.05, "all methods": {"on_each_member's_sign": {"agree": 3, "disagree": 0}, "on_each_pair's_order": {"agree": 3, "disagree": 0}}, "PBE0-D3(BJ) against ωB97M-V": {"on_each_member's_sign": {"agree": 3, "disagree": 0}, "on_each_pair's_order": {"agree": 3, "disagree": 0}, "mean_difference": -0.13, "mean_absolute_difference_as_percent_of_the_mean_size": 5.5, "mean_absolute_difference_in_changes_between_members_as_percent_of_their_mean_size": 8.6}, "r²SCAN-D4 against ωB97M-V": {"on_each_member's_sign": {"agree": 3, "disagree": 0}, "on_each_pair's_order": {"agree": 3, "disagree": 0}, "mean_difference": -0.23, "mean_absolute_difference_as_percent_of_the_mean_size": 9.7, "mean_absolute_difference_in_changes_between_members_as_percent_of_their_mean_size": 16.7}, "B2GP-PLYP-D3(BJ) against ωB97M-V": {"on_each_member's_sign": {"agree": 3, "disagree": 0}, "on_each_pair's_order": {"agree": 3, "disagree": 0}, "mean_difference": -0.0167, "mean_absolute_difference_as_percent_of_the_mean_size": 2.4, "mean_absolute_difference_in_changes_between_members_as_percent_of_their_mean_size": 5.7}, "CCSD(T) against ωB97M-V": {"on_each_member's_sign": {"agree": 2, "disagree": 0}, "on_each_pair's_order": {"agree": 1, "disagree": 0}, "mean_difference": -0.025, "mean_absolute_difference_as_percent_of_the_mean_size": 0.9, "mean_absolute_difference_in_changes_between_members_as_percent_of_their_mean_size": 3.6}}}, {"quantity": "the peak of the total cross section for ionisation by electrons, in Å²", "methods_and_checks": ["The binary-encounter-Bethe (BEB) model, on PySCF's Hartree–Fock orbitals with its threshold moved to DFT's ionisation energy, or on G₀W₀'s levels from ωB97X-D3(BJ). Both have core potentials beyond Ne. On 1 measured peak cross section of a transition metal's compound, BEB on Hartree–Fock's levels is off by 0.30 Å² (2.0%), but that is too few to judge."], "members": [{"member": "PdCp2", "note": "The methods disagree on the spin of PdCp2: the singlet is lower in B2GP-PLYP-D3(BJ), by up to 0.18 eV. The relaxed PdCp2 is taken as the triplet in every method.", "BEB on Hartree–Fock's levels": 27.1, "BEB on G₀W₀'s levels": 32.2}, {"member": "PdCpF", "note": "The singlet of PdCpF lies too close to its triplet to be sure of its spin.", "BEB on Hartree–Fock's levels": 15.4, "BEB on G₀W₀'s levels": 18.6}, {"member": "PdF2", "note": "The singlet of PdF2 lies too close to its triplet to be sure of its spin.", "BEB on Hartree–Fock's levels": 6.13, "BEB on G₀W₀'s levels": 7.77}], "agreement": {"BEB on G₀W₀'s levels against BEB on Hartree–Fock's levels": {"on_each_member's_sign": {"agree": 3, "disagree": 0}, "on_each_pair's_order": {"agree": 3, "disagree": 0}, "mean_difference": 3.31, "mean_absolute_difference_as_percent_of_the_mean_size": 20.4, "mean_absolute_difference_in_changes_between_members_as_percent_of_their_mean_size": 16.5}}}, {"quantity": "the mean static electronic polarisability, in Å³", "methods_and_checks": ["ωB97M-V without its VV10 term, in PySCF, with all electrons in x2c-TZVPPall and diffuse functions. The polarisability is the electronic part alone, from the dipole in small static fields. The check that follows covers only the members that are marked as within it. On 16 measured polarisabilities (of hydrides, halides, three metallocenes and OsO4), ωB97M-V is off by a mean of 0.31 Å³ (3.6%), which passes the limit of 6% that was set beforehand, as do its trends."], "members": [{"member": "PdCp2", "note": "The methods disagree on the spin of PdCp2: the singlet is lower in B2GP-PLYP-D3(BJ), by up to 0.18 eV. The relaxed PdCp2 is taken as the triplet in every method.", "ωB97M-V": 22.6}, {"member": "PdCpF", "note": "The singlet of PdCpF lies too close to its triplet to be sure of its spin.", "ωB97M-V": 12.6}, {"member": "PdF2", "note": "The singlet of PdF2 lies too close to its triplet to be sure of its spin.", "ωB97M-V": 4.67}]}]}